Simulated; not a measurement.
{"formula": "Ca", "space_group": "Fm-3m", "property": "sound speeds, the Debye temperature, and rough estimates of the thermal conductivity", "method": {"name": "Christoffel's equation for sound, starting from the crystal as relaxed in r²SCAN", "program": "VASP 6.6.1", "run_in": "r²SCAN", "by_quantity": ["Debye temperature, longitudinal speed of sound, transverse speed of sound: r²SCAN, from the elastic constants"], "in_general": "The elastic constants, from strained cells in the ground state's own method, give the speeds and the Debye temperature. Cahill's model gives the conductivity of a glass, and Slack's formula a rough one for the crystal, with no scattering calculated and the anharmonicity guessed from Poisson's ratio. In our test on 51 measured crystals, with r²SCAN's elastic constants, Slack's was typically off by a factor of 2.6, either way. The ground state's own program gives the stresses. Our own scripts fit the elastic constants to them, and apply the published formulas."}, "values": {"longitudinal_sound_speed_of_a_polycrystal_in_km/s": 4.4, "shear_sound_speed_of_a_polycrystal_in_km/s": 2.43, "Debye_mean_of_the_sound_speeds_in_km/s": 2.59, "highest_sound_speed_in_any_direction_in_km/s": 5.08, "lowest_sound_speed_in_any_direction_in_km/s": 1.53, "acoustic_impedance_of_a_polycrystal_in_MRayl": 6.8, "Debye_temperature_from_the_elastic_constants_in_K": 220, "least_lattice_thermal_conductivity_at_300_K_by_Cahill's_model_in_W/(m_K)": 0.4, "lattice_thermal_conductivity_at_300_K_by_Slack's_formula_in_W/(m_K)": null}, "structure": {"cell": {"a": 5.564}, "sites": [["Ca", "4a", 0, 0, 0]], "relaxed_in": "r²SCAN", "starting_structure": "a measured one from the Crystallography Open Database"}, "notes_on_the_results": {"notes": ["Sound, from the elastic constants by VASP's r²SCAN: in a polycrystal 4.40 km/s lengthwise and 2.43 in shear, from a bulk modulus of 17.8 GPa, a shear modulus of 9.1 GPa and a density of 1.55 g/cm³. Its acoustic impedance is 6.8 MRayl.", "The three waves' speeds in km/s are 3.83, 3.27 and 3.27 along a. Over all directions they range from 1.53 to 5.08.", "Debye temperature: 220 K, from a mean speed of 2.59 km/s, which is over the single crystal's directions and weights the slowest waves most.", "Cahill's model gives 0.40 W/(m K) at 300 K for the conductivity that its lattice would have as a glass, which is roughly the least that it could have.", "In r²SCAN it is a metal, whose electrons carry and scatter heat, so Slack's estimate is left out."]}, "run_times": {"this_calculation": ["The learned potential PET-OMat, finite-difference Hessian to precondition DFT's relaxation, 2 runs (1 atom): 1 s each on 4 vCPUs (AMD EPYC).", "VASP, r²SCAN relaxation in a fixed cell for the elastic constants, 2 runs (1 atom, 21×21×21 k-mesh, 1 step): 1.8 to 1.9 min each on 16 vCPUs (AMD EPYC).", "Together these used 59 vCPU-minutes."]}}